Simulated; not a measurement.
{"material": "Ce(111) on LaScO₃(100) (orthorhombic perovskite structure)", "family": "metal films on oxides and halides", "design": {"metal": "Ce(111)", "substrate": "LaScO3(100)"}, "method": "The DFT code. r²SCAN+rVV10 with PAW at 450 eV, with spin where the film is Fe, Co, Ni or Cr. A film of four planes (six for Ga, Sb and Bi) is strained to share a cell with the ceramic's slab, usually of up to 140 atoms. PET-MAD picks the best of 16 placings, and DFT relaxes the ceramic's upper half and the film's two nearest planes, with the rest of the film rigid. Barriers use the bulk's HSE06 band edges. Each material's crystal, surface energy and band edges were calculated once beforehand, and aren't among a design's timed runs.", "check_against_measurements": {"summary": "The work of adhesion was compared with published wetting, mostly read at second hand (Harding 1970, Ogino 1973, Li 1992, Gladkikh 2015, and others). Nearly all is of liquid drops, whose works were divided by 0.78, the median ratio of the liquids' measured tensions to the calculated surface energies. On 46 pairs, changes were 0.73 J/m² off, against 0.84 for predicting none, but changes of substrate alone were no better than predicting none, and Fe, Co and Ni on silica came out about 1 J/m² too low. So the least change is supported only for a change of metal. A single contact angle, fitted to all pairs, does better, at 0.60. Pairs that reacted in the laboratory were left out, though some are allowed here, such as Ti on MgO. The angle was not scored, and the height and the barrier are unchecked. Three pairs that were found later, on Y₂O₃ and BaTiO₃, were missed by 0.4 to 0.6 J/m², and leave those figures nearly as they are. Only 16 of the listed crystals were compared, so the rest are unchecked, as are films of Sb, Bi and compounds.", "properties": {"work of adhesion": {"bar": "missed, with an error in a change of 0.73 J/m² where at most 0.45 was allowed, and 73% of signs right where 80% were needed", "least_change_taken_as_resolved": "0.8 J/m²"}}, "failed": {"a work of adhesion's change between two substrates": "an error in a change of 0.68 J/m², against a bar of 0.45 and 0.60 for predicting no change"}}, "no_result": "A structure did not settle.", "run_times": ["search of a film's placings with PET-MAD (120 atoms): 101 s on 16 vCPUs (AMD EPYC).", "r²SCAN+rVV10 relaxation of a slab, 8 runs (40 to 120 atoms): 1,287 to 7,219 s each on 16 vCPUs (AMD EPYC, Intel Xeon).", "r²SCAN+rVV10 relaxation of a slab (80 atoms): 42 s on 16 vCPUs (AMD EPYC)."]}